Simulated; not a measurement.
{"formula": "SrLaFeRuO6", "space_group": "Pc", "property": "Mössbauer parameters", "of": {"nucleus": "99Ru"}, "method": {"name": "r²SCAN", "program": "dft", "known_error": "In our tests its isomer shifts missed 11 measured ones by 0.06 mm/s on average, of a range of 1.9."}, "notes": ["The parameters are for atoms at rest. Velocities are for the γ ray of 89.4 keV. They are calculated without the U, on the structure and in the magnetic order that r²SCAN+U gave. The coupling is eQVzz, for the excited level's tabulated quadrupole moment Q of +231 mb (Stone, IAEA, INDC(NDS)-0833, 2021).", "The hyperfine field rests on the calculated magnetic order, leaves out its orbital and dipolar parts, which can be as large, and isn't given as a value. In our tests on two oxides, with parallel spins, it was 0.9 and 2.9 times the measured one.", "The isomer shift is against Ru metal, from the density at the nucleus by a straight line that is fitted to the measured shifts of 11 sites. Four of those are complex ions, which we calculated in salts of our own choice. We haven't compared this nucleus's calculated couplings with measured ones.", "The gradients are those of the magnetic state, whose order, uneven filling of the orbitals or slight distortion can give a site a gradient or an asymmetry that the structure's symmetry forbids.", "The gradient at Ru depends on how its open d shell is filled, which spin–orbit coupling, left out here, can change. In our tests on four salts of Fe with nearly degenerate d orbitals, the splittings were mostly 1.6 to 3 times too large.", "The remaining notes are on the crystal's structure and ground state.", "r²SCAN+U can choose the wrong magnetic order, or give one to a crystal that really has none."], "caution": "The crystal's structure or ground state is in some doubt; see the notes after the results.", "structure": {"cell": {"a": 5.558, "b": 5.549, "c": 9.713, "beta": 125.36}, "sites": [["Sr", "2a", 0, 0.2252, 0], ["La", "2a", 0.4952, 0.2844, 0.5031], ["Fe", "2a", 0.7474, 0.244, 0.2502], ["Ru", "2a", 0.2458, 0.2495, 0.7506], ["O", "2a", 0.001, 0.4752, 0.7826], ["O", "2a", 0.0768, 0.0311, 0.2863], ["O", "2a", 0.4352, 0.477, 0.2214], ["O", "2a", 0.4986, 0.0376, 0.7125], ["O", "2a", 0.5541, 0.262, 1.002], ["O", "2a", 0.927, 0.2425, 0.4993]], "relaxed_in": "r²SCAN+U (U = 2.5 eV on Fe)", "starting_structure": "a calculated one from the Materials Project"}, "values": {"sites": {"Ru": {"isomer_shift_mm_per_s": -0.25, "quadrupole_coupling_mm_per_s": 0.81, "Vzz_1e21_V_per_m2": 10.4, "asymmetry": 0.25, "Vzz_axis": "towards a neighbouring O", "contact_hyperfine_field_T": null}}}, "ground_state": {"method": "r²SCAN+U", "program": "dft", "energy_above_hull_meV_per_atom": 8, "magnetic_order": "antiferromagnetic"}, "notes_on_the_results": {"notes": ["At Ru the calculation gives a contact hyperfine field of size 31.2 T.", "By Löwdin's projections, Ru's d orbitals hold 6.20 electrons, and dxy + dx²−y² − (dxz + dyz)/2 − dz² is +0.44, with z along the axis of Vzz. These counts move charge from anions to cations, so they compare only between sites with like neighbours, and to about 0.03 electron. A positive imbalance makes Vzz more positive, but uneven p orbitals, which aren't counted, often outweigh it.", "The remaining notes are on the crystal's structure and ground state.", "Against the structure on which the magnetic orders were first compared, the lowest one's relaxation shifts atoms by up to 0.05 Å.", "The electrons with a U may settle in several states, and this is the lowest that a search found in this cell.", "The crystal has moments on Ru, which has no U, and in our tests on such compounds the gap in r²SCAN+U was typically a third of HSE06's.", "The ground state leaves out spin–orbit coupling, which is strong on Ru, and can change or remove the moments, and with them the order and any gap."]}, "run_times": {"this_property": ["r²SCAN single point, 3 runs (40 atoms, spin-polarised): from 77 s (16 k-points) to 3.3 min (90 k-points) on 16 vCPUs (AMD EPYC), summing to 7.7 min.", "r²SCAN single point with electric field gradients (40 atoms, 90 k-points, spin-polarised): 2.6 min on 16 vCPUs (AMD EPYC).", "Together these used 2.8 vCPU-hours."]}}